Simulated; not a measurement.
{"formula": "VIrGe", "space_group": "F-43m", "property": "electronic permittivity and Born charges", "method": {"name": "HSE06 perturbation theory, with the ions held, on the structure from r²SCAN", "program": "dft", "known_error": "In our tests of HSE06 on 19 crystals without moments, the electronic permittivity was typically 2% from the measured one, and at worst 35% too low."}, "notes": ["The indices and the reflectance, at normal incidence, hold well below the gap and above the vibrations, and the polarisability is by Clausius and Mossotti's relation.", "The structure's stability wasn't tested in HSE06.", "The values leave out spin–orbit coupling.", "The remaining notes are on the crystal's structure and ground state.", "In an intermetallic compound, boride, carbide or silicide of a transition metal, the gap in r²SCAN can be too wide as well as too narrow."], "caution": "Some of these results are doubtful; see the notes after them.", "values": {"electronic_permittivity": 20.9, "refractive_index": 4.57, "principal_refractive_indices": [4.569, 4.569, 4.569], "birefringence": 0.0, "reflectance_below_the_gap": 0.411, "electronic_polarisability_Å3_per_formula_unit": 10.1, "electronic_permittivity_tensor": [[20.9, 0, 0], [0, 20.9, 0], [0, 0, 20.9]], "born_charges_e": [{"site": "V", "mean": 4.72}, {"site": "Ir", "mean": -6.83}, {"site": "Ge", "mean": 2.1}]}, "structure": {"cell": {"a": 5.797}, "sites": [["V", "4a", 0, 0, 0], ["Ir", "4c", 0.25, 0.25, 0.25], ["Ge", "4b", 0.5, 0.5, 0.5]], "relaxed_in": "r²SCAN", "starting_structure": "a calculated one from the Alexandria database"}, "ground_state": {"method": "r²SCAN", "program": "dft", "energy_above_hull_meV_per_atom": 0, "magnetic_order": "none"}, "notes_on_the_results": {"notes": ["Where the gap without exact exchange is narrow or closed, as it is here, HSE06's electronic permittivity can be far off."]}, "run_times": {"this_property": ["HSE06 single point (3 atoms, 6×6×6 k-mesh): 7 s on 16 vCPUs (AMD EPYC).", "HSE06 DFPT permittivity and Born charges with their ground state (3 atoms, 6×6×6 k-mesh, further k-points of its own for the field's response): 27 s on 16 vCPUs (AMD EPYC).", "Together these used 9.1 vCPU-minutes."]}}